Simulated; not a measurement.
{"formula": "La2Zn2O5", "space_group": "Pnma", "property": "point defect", "of": {"defect": "interstitial O"}, "method": {"name": "r²SCAN supercell at one k-point, searched from several starting structures in PBEsol, corrected for its size, and set against HSE06's band edges", "program": "VASP 6.6.1, with our DFT code for the band edges and the permittivity, and pydefect 0.10.1 for the correction", "known_error": "This sort of defect wasn't checked systematically, but donors' levels deeper than 0.1 eV were 0.4 eV from measured ones on average, and anion vacancies' 0.6 eV, and localised holes were up to 0.8 eV too deep; formation energies were 0.5 eV off for Schottky and Frenkel pairs, nearly all in halides, and a like calculation of neutral oxygen vacancies was 0.8 eV off."}, "notes": ["Charges from 0 to −2 were calculated, in a supercell of 144 atoms whose images lie 11.4 Å apart. There, at one mean-value k-point, away from Γ, VASP relaxed nine defect structures with PBEsol, and then, with r²SCAN, the best at each charge that the defect held. A relaxation stops, often at its first step in the second functional, once it is predicted to gain under 4 meV more in the first or 8 meV in the second, and that gain is counted. One that runs out of steps may have up to 50 meV left. The size correction (after Kumagai and Oba) uses a static permittivity of 23 to 27 by axis.", "The remaining notes are on the crystal's structure and ground state.", "The gap of an oxide of Zn, Cd, In or tetravalent Sn in r²SCAN is often half the real one."], "caution": "Some of these results are doubtful; see the notes after them.", "structure": {"cell": {"a": 5.545, "b": 15.868, "c": 5.682}, "sites": [["La", "8d", 0.0288, 0.1133, 0.4882], ["Zn", "4a", 0, 0, 0], ["Zn", "4c", 0.0439, 0.25, 0.9487], ["O", "4c", 0.399, 0.25, 0.8775], ["O", "8d", 0.0353, 0.6415, 0.9189], ["O", "8d", 0.2143, 0.5174, 0.2878]], "relaxed_in": "r²SCAN", "starting_structure": "a calculated one from the Alexandria database"}, "values": {"host_band_gap_eV": 3.4, "stable_charges": [0, -1, -2], "further_charges_may_be_stable": true, "transition_levels": [{"charges": "0/-1", "above_valence_band_eV": 0.19, "below_conduction_band_eV": 3.2}, {"charges": "-1/-2", "above_valence_band_eV": 0.21, "below_conduction_band_eV": 3.18}], "formation_energy_with_fermi_level_at_valence_band_top_eV": {"0": 2.01, "-1": 2.2, "-2": 2.41}, "formation_energy_with_fermi_level_in_mid_gap_eV": -0.98, "growth_for_these_energies": {"favours_the_defect": "most", "chemical_potentials_from_elements_at_0_K_eV": {"O": -1.1}, "in_equilibrium_with": ["the phases into which the crystal would decompose, in its place", "O₂ gas at 1000 K and 1 bar"]}, "opposite_growth": {"chemical_potentials_from_elements_at_0_K_eV": {"O": -3.27}, "in_equilibrium_with": ["the phases into which the crystal would decompose, in its place", "elemental Zn", "solid ZnO from the Materials Project"], "adds_to_formation_energy_eV": 2.17}, "unpaired_electrons": {"0": 0, "-1": 1, "-2": 0}}, "ground_state": {"method": "r²SCAN", "program": "our DFT code", "energy_above_hull_meV_per_atom": 52, "magnetic_order": "none"}, "notes_on_the_results": {"notes": ["Aligned by the mean electrostatic potential, HSE06's valence-band top lies 0.85 eV below r²SCAN's, and its conduction-band bottom 0.28 eV above r²SCAN's, whose gap is 2.26 eV with the supercell's settings. Unless it is said below, a deep level stays put while those edges move, so its depth changes by that edge's shift.", "At the level (−1/−2) the hole is localised on and around one O (one with 4 La and 2 Zn neighbours). Its energy is taken from the orbital that it empties, in the distorted cell with that orbital filled, since r²SCAN would spread it out, and moves with the valence-band top from r²SCAN to HSE06. In our tests holes that spread this far over their neighbours came out 0.2 to 0.3 eV too deep in a cell of the usual size. So this acceptor may really be shallow.", "At a charge of −2, it has 2 Zn at 2.05 to 2.14 Å and 4 La at 2.44 to 3.00 Å. At a charge of 0, it has 1 O at 1.49 Å, and one O atom has moved 0.9 Å away from it. At a charge of −1 the defect has the localised hole. 26% of its orbital is on one O, with 23% on one Zn and 25% in all on two more O nearby. The first O's 2 bonds to Zn, of 2.05 to 2.14 Å, change by between −0.11 and +0.14 Å, and its 4 bonds to La, of 2.44 to 3.00 Å, change by between −0.15 and +0.17 Å. The O moves 0.21 Å relative to those neighbours.", "These energies put the crystal 52 meV per atom above its competing phases of other formulas, so it is taken as level with them, which narrows the chemical potentials' range or fixes them. From its element at 0 K, whatever else that would form, it costs 1.10 eV less.", "The following capture's numbers are only for information, and aren't settled, since the carrier is loosely trapped, and in GaN such a one's emission came out 0.8 eV too low. At a charge of −1 the defect can capture an electron from the conduction-band bottom, which frees 3.18 eV. The atoms then move, by 2.8 amu^½ Å in mass-weighted distance, and give 0.78 eV to phonons, so the emission peaks at 2.41 eV. Of that relaxation, 0.28 eV is the correction for the cell's size, mostly for the ions' polarisation beyond it. The motion and its forces are only those within the cell. By the forces that set off that motion, the phonons' mean energy is 58 meV, and so the Huang–Rhys factor is 13. That makes the band 0.50 eV wide at half its height in the cold, and 0.56 eV at 300 K. The two states' parabolas cross 1.9 eV up, which is the classical barrier to capture without light. Any error in HSE06's gap passes into these energies.", "No run was made at a positive charge, since the search stops where PBEsol shows no level of the defect's own for more holes, so such a state isn't ruled out.", "Whether the perfect crystal traps a hole as deeply isn't known.", "O₂ is taken as no richer than at 1000 K and 1 bar, and all else is at 0 K. With the Fermi level less than 2.19 eV below the conduction-band bottom its energy is below zero, so it would form until it had pushed the Fermi level back. No growth is in equilibrium with so unstable a crystal. Its own atoms' chemical potentials are on average 0.05 eV higher than those that are used, and one element's may be many times that, which would shift the formation energies, but not the levels.", "The charge −1 is stable by only 0.01 eV, which is within this method's error, so it may not be stable at all. Only its likeliest places were calculated, so a lower one may have been missed. Only the nearest neighbours are listed, so longer bonds may be left out. HSE06 often makes so wide a gap too narrow, by a few tenths of an eV or, in the widest, by over 2 eV, so levels may lie further from one edge or both than is given, and one just inside the true gap may be missed. The edges' error also passes into the formation energies of charged states, and of those with a shallow or localised carrier."]}, "run_times": {"this_property": ["Our DFT code, r²SCAN single point (36 atoms, 18 k-points): 64 s on 4 vCPUs (AMD EPYC 7R43).", "Our DFT code, HSE06 single point (36 atoms, 18 k-points): 6.5 min on 16 vCPUs (AMD EPYC).", "Our DFT code, r²SCAN single point with band energies (36 atoms, 36 k-points, bands at 4 k-points): 33 s on 4 vCPUs (Intel Xeon 6975P-C).", "Our DFT code, r²SCAN DFPT Γ-point phonons, permittivity and Born charges with their ground state (36 atoms, 32 k-points, further k-points of its own for the field's response): 10 s on one H100 GPU.", "pydefect, finite-size charge corrections, 9 runs: 2 to 10 s each on 4 vCPUs, summing to 45 s.", "Its runs, timed or not, include those on the perfect crystal, and any on an element, but not those behind its hull of competing phases."]}}